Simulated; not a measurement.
{"step": "NH3* + Cl* → NH2* + HCl*", "covered_by": "Cl*, 6 in the cell, or 6.0 a nm²", "face": "Rh(111)", "about": "Part of a network of reactions for the thermal atomic layer deposition of Rh on itself. The slab was cut from the crystal at rev-vdW-DF2's lattice (a = 3.811 Å), and is 6.6 Å thick, with its lowest 50% of atoms held. In rev-vdW-DF2's tests of this slab with Cl, CO and an adatom, a finer k-mesh than the energies' moved an energy of adsorption by up to 0.01 eV (0.6%), a wider cell (where the site was the same) by 0.04 eV (2.1%), and more held layers by 0.06 eV (3.0%), where the percentages are of those energies' mean size. The clean slab has no moment in rev-vdW-DF2, but r²SCAN+rVV10 has a magnetic state that is 3 meV an atom lower, which isn't used.", "method": "Plane-wave PAW DFT in our DFT code. rev-vdW-DF2 made the structures and vibrations, from starts that learned potentials proposed, and r²SCAN+rVV10, optB88-vdW and RPBE are single points on those structures. optB88-vdW is close kin to rev-vdW-DF2, so their agreement shows little. RPBE has no dispersion, so it binds large fragments too weakly, to the slab and to each other. A star marks what is adsorbed. Energies are electronic, with no zero-point energy unless they say so. PET-MAD ran with D3 dispersion. The slab is Rh64, with its lowest 32 atoms held, in a cell of 1.01 nm² by 22.5 Å, with a dipole correction. Its k-mesh is 2×2 shifted for structures and 3×3 shifted for energies, which are extrapolated from a Gaussian smearing of 0.2 eV. Each energy had a search for lower electronic states. rev-vdW-DF2's also tested for a magnet, and the other methods have spin only where it found one. In a bond or a structure the slab's atoms are marked (s) and the layer's (l), and z is from the slab's highest atom under the layer alone. Atoms count as bonded within 1.22 times the sum of their covalent radii plus 0.1 Å, and hollows of different stacking aren't told apart. Wavenumbers are with the slab held still, so by the reduced mass the stretch of a bond to one of its atoms is too low, by up to about half where that atom is much the lighter. The layer is held still too, so the stretch of a heavy atom's bond to one of its light atoms can be several times too low. The layer's copies are spectators, and whatever the equation names is added to them. Every structure has that same count, which stay whole on the slab but are arranged anew, and its energy is taken against the layer alone, as its own search arranged it, which needn't be the lowest way. What is added can squeeze the spectators into the rest of a small cell, which can cost more than on a wide face at this coverage. Only a metal atom that is added, bare or in a complex, may bond to spectators, and not if one of its ligands is their like. Any other bond to one counts as another species, and so as another step. Whether such a layer would form, or last at a process's temperature, isn't tested here. Each reactant and product is at its lowest found, in a cell of its own with the whole layer.", "the_layer_alone_in_rev-vdW-DF2": {"copies_by_their_bonds": {"Cl to 3 Rh": 4, "Cl to 2 Rh": 2}}, "search": "The learned potential PET-MAD began 18 scans and 40 guesses with the bonds half made, tried tops in 80 further arrangements of the spectators, and refined the lowest. DFT tried 3 of its lowest paths, and a lower one may exist. Moves between sites, of the spectators too, are taken to be faster than the step.", "known_errors": ["Against 15 barriers of small molecules on Ru, Rh, Ir and NiAl, derived from measurements (three are those of functionals that match molecular beams, one of them RPBE), the mean absolute error was 0.41 eV (46% of the mean size) in rev-vdW-DF2, 0.50 (55%) in r²SCAN+rVV10, 0.35 (39%) in optB88-vdW and 0.16 (18%) in RPBE. On average rev-vdW-DF2 put the 7 from the gas 0.56 eV (77%) too low, the 5 splittings on the surface 0.29 eV (31%) too low and the 3 recombinations 0.28 eV (22%) too high. In rev-vdW-DF2, 29 differences between them of over 0.2 eV (0.87 on average) were 58% off, and 86% had the right sign. So rev-vdW-DF2 missed our pass mark (0.2 eV and 25%, with differences under 50% off and 85% right in sign). RPBE met it. Trends between faces are barely tested. No measured case had a halogen, a precursor or a large ligand, or was on Mo or a silicide.", "That check is of clean faces. Among spectators only two values were checked, water's binding among O on Ru and CO's barrier to burning among O on Rh (with 0.44 of a layer, against the measured 0.5), and the mean absolute error was 0.18 eV (20% of the mean size) in rev-vdW-DF2, 0.33 (37%) in r²SCAN+rVV10, 0.18 (21%) in optB88-vdW and 0.27 (30%) in RPBE. These are too few for a pass.", "A lower arrangement may exist. A fragment that is no step's reactant has seldom had such a start.", "Of 161 random states and tops on covered faces, a search twice as long from another seed found one lower by over 0.1 eV for 29 (18%), by 1.12 eV at most, and only a higher one for 25. It found one for 1 of the 2 that had none.", "In 14 random cases with no spin in the narrower cells, VASP's r²SCAN+rVV10 gave the saddles' heights over their two ends within 0.008 eV of this program's on average (1.0% of their mean size), and 0.04 eV at worst."], "outcome": "The top is a saddle that was converged on DFT's forces, with a negative curvature along its mode. DFT relaxations from its two sides gave the structures before and after it. Those could stop at 0.05 eV/Å, so either may be a shelf and no true minimum.", "top_above_the_reactants_eV": {"covered": {"rev-vdW-DF2": 2.0, "r²SCAN+rVV10": 2.13, "optB88-vdW": 2.04, "RPBE": 2.13, "range": "0.13 eV, 6% of their mean size (0.13 eV without RPBE)"}}, "top_above_the_products_eV": {"covered": {"rev-vdW-DF2": 0.6, "r²SCAN+rVV10": 0.65, "optB88-vdW": 0.63, "RPBE": 0.72, "range": "0.12 eV, 18% of their mean size (0.05 eV without RPBE)"}}, "reaction_energy_eV": {"covered": {"rev-vdW-DF2": 1.4, "r²SCAN+rVV10": 1.48, "optB88-vdW": 1.41, "RPBE": 1.41, "range": "0.08 eV, 6% of their mean size (0.08 eV without RPBE)", "signs": "agree"}, "clean": {"rev-vdW-DF2": 1.65, "r²SCAN+rVV10": 1.78, "optB88-vdW": 1.62, "RPBE": 1.58}}, "rates": {"about": "By transition-state theory, at kT/h over the highest in free energy of the top and the two sides, with no tunnelling, diffusion or count of equivalent paths. Where two fragments meet, a constant is per site, and is to be multiplied by both coverages. The adsorbate's atoms vibrate harmonically on a rigid slab, with imaginary modes and those under 50 cm⁻¹ raised to that, which understates the entropy of what is loosely bound. They leave out the layer's own vibrations and the entropy of its arrangements.", "°C": [200, 300, 400], "forward": {"rev-vdW-DF2_zero_point_change_to_the_top_eV": -0.19, "rev-vdW-DF2_prefactor_over_the_top_at_300_°C_per_s": "1.9e+12", "log10_rate_constant_per_s": {"rev-vdW-DF2": [-7.0, -3.7, -1.3], "r²SCAN+rVV10": [-8.4, -4.8, -2.2], "optB88-vdW": [-7.5, -4.1, -1.6], "RPBE": [-8.4, -4.8, -2.2], "range": [1.4, 1.1, 0.9], "range_without_RPBE": [1.4, 1.1, 0.9]}}, "backward": {"rev-vdW-DF2_zero_point_change_to_the_top_eV": -0.05, "rev-vdW-DF2_prefactor_over_the_top_at_300_°C_per_s": "3.2e+12", "log10_rate_constant_per_s": {"rev-vdW-DF2": [6.7, 7.7, 8.4], "r²SCAN+rVV10": [6.2, 7.3, 8.1], "optB88-vdW": [6.3, 7.4, 8.2], "RPBE": [5.4, 6.7, 7.5], "range": [1.3, 1.0, 0.9], "range_without_RPBE": [0.5, 0.4, 0.3]}}}, "in_rev-vdW-DF2": {"apart": {"NH3*": "N to 1 Rh", "Cl*": "Cl to 2 Rh", "HCl*": "Cl to 1 Rh", "NH2*": "N to 2 Rh"}, "along_the_path": {"before": {"eV_against_the_top_on_the_structures_mesh": -1.67, "parting_N1–H4_Å": 1.03, "forming_H4–Cl5_Å": 2.17, "bonded": "N to 1 Rh; Cl to 1 Rh"}, "top": {"eV_against_the_top_on_the_structures_mesh": 0.0, "parting_N1–H4_Å": 1.65, "forming_H4–Cl5_Å": 1.42, "bonded": "N to 2 Rh; Cl to 1 Rh"}, "after": {"eV_against_the_top_on_the_structures_mesh": -0.14, "parting_N1–H4_Å": 3.3, "forming_H4–Cl5_Å": 1.31, "bonded": "N to 2 Rh; Cl to 1 Rh"}}, "at_the_top": {"bonds_to_the_slab_Å": {"N1–Rh(s)": [2.1, 2.22], "Cl5–Rh(s)": [2.48]}, "own_bonds_Å": {"N1–H2": 1.03, "N1–H3": 1.03, "H4–Cl5": 1.42}, "bader_charge_e": -0.22, "bader_charges_e": {"N1": -1.05, "H2": 0.42, "H3": 0.39, "H4": 0.37, "Cl5": -0.34}, "work_function_eV": {"the_layer_alone": 5.45, "with_it": 5.4}, "wavenumbers_cm-1": "432i 90 122 164 260 382 544 633 737 843 979 1338 1444 3197 3351", "to_the_nearest_spectators_Å": ["H2–Cl(l) 2.20", "H3–Cl(l) 2.55", "N1–Cl(l) 3.26"], "structure_Å": "N1 0.00 0.00 1.75; H2 0.71 -0.47 2.33; H3 -0.90 0.04 2.24; H4 0.06 1.59 2.19; Cl5 -0.27 2.94 2.46; Rh(s) -0.53 -1.47 0.17; Rh(s) 0.74 0.83 -0.03; Rh(s) -0.55 3.18 0.01; Cl(l) 2.75 -1.30 2.25; Cl(l) -3.30 0.88 1.99; Cl(l) -1.25 -2.99 2.07"}}, "run_times": ["a search for a fragment's layers with the learned potential PET-MAD (80 atoms): 1,320 s on 16 vCPUs (AMD EPYC).", "anneals by molecular dynamics, and relaxations with a learned potential, and not DFT (70 atoms): 82 s on one shared H100.", "relaxations with a learned potential, and not DFT (70 atoms): 1 s on one shared H100.", "rev-vdW-DF2 relaxation of a slab in our DFT code, 5 runs (70 atoms): 43 to 141 s each on 16 vCPUs (AMD EPYC).", "rev-vdW-DF2 single point on a slab in our DFT code, with a search for lower electronic states, 3 runs (70 to 75 atoms): 22 to 647 s each on 16 vCPUs (AMD EPYC, Intel Xeon).", "a search for a fragment's poses with the learned potential PET-MAD (68 atoms): 59 s on 16 vCPUs (AMD EPYC).", "a search for a step's saddles with the learned potential PET-MAD, 2 runs (69 to 75 atoms): 1,058 to 2,848 s each on 16 vCPUs (AMD EPYC).", "a search for a fragment's poses among spectators with the learned potential PET-MAD (74 atoms): 289 s on 16 vCPUs (Intel Xeon).", "rev-vdW-DF2 search for a saddle and its ends in our DFT code, with the learned potential PET-MAD choosing the steps (75 atoms): 569 s on 16 vCPUs (AMD EPYC).", "r²SCAN+rVV10 single point on a slab in our DFT code, with a search for lower electronic states, 2 runs (70 to 75 atoms): 106 to 274 s each on 16 vCPUs (AMD EPYC, Intel Xeon).", "optB88-vdW single point on a slab in our DFT code, with a search for lower electronic states, 2 runs (70 to 75 atoms): 40 to 47 s each on 16 vCPUs (AMD EPYC).", "RPBE single point on a slab in our DFT code, with a search for lower electronic states, 2 runs (70 to 75 atoms): 27 to 50 s each on 16 vCPUs (AMD EPYC, Intel Xeon).", "rev-vdW-DF2 force constants of an adsorbate by finite differences in our DFT code (75 atoms): 476 s on 16 vCPUs (AMD EPYC)."]}